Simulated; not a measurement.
{"formula": "AgGaSiSe4", "space_group": "I-4", "property": "point defect", "of": {"defect": "Si vacancy"}, "method": {"name": "r²SCAN+rVV10 supercell at one k-point, searched from several starting structures in PBEsol, corrected for its size, and set against HSE06's band edges", "program": "VASP 6.6.1, with our DFT code for the band edges and the permittivity, and pydefect 0.10.1 for the correction"}, "notes": ["Charges from +4 to −4 were calculated, in a supercell of 56 atoms whose images lie 11.5 Å apart. There, at one mean-value k-point, away from Γ, VASP relaxed 57 defect structures with PBEsol, and then, with r²SCAN+rVV10, the best at each charge that the defect held. A relaxation stops, often at its first step in the second functional, once it is predicted to gain under 4 meV more in the first or 8 meV in the second, and that gain is counted. One that runs out of steps may have up to 50 meV left. The size correction (after Kumagai and Oba) uses a static permittivity of 9.3 to 10.0 by axis.", "The remaining notes are on the crystal's structure and ground state.", "r²SCAN+rVV10 puts Cu's and Ag's filled d levels too high, so such a compound's gap is typically 0.6 to 1.1 eV too narrow, and can close."], "caution": "Some of these results are doubtful; see the notes after them.", "values": {"host_band_gap_eV": 2.64, "stable_charges": [2, 1, 0, -1, -2, -3, -4], "further_charges_may_be_stable": true, "transition_levels": [{"charges": "+2/+1", "above_valence_band_eV": 0.76, "below_conduction_band_eV": 1.88}, {"charges": "+1/0", "above_valence_band_eV": 0.79, "below_conduction_band_eV": 1.85}, {"charges": "0/-1", "above_valence_band_eV": 1.21, "below_conduction_band_eV": 1.43}, {"charges": "-1/-2", "above_valence_band_eV": 1.58, "below_conduction_band_eV": 1.06}, {"charges": "-2/-3", "above_valence_band_eV": 2.0, "below_conduction_band_eV": 0.64}, {"charges": "-3/-4", "above_valence_band_eV": 2.45, "below_conduction_band_eV": 0.19}], "formation_energy_with_fermi_level_at_valence_band_top_eV": {"+3": 1.47, "+2": 0.78, "+1": 1.54, "0": 2.33, "-1": 3.54, "-2": 5.12, "-3": 7.12, "-4": 9.57}, "formation_energy_with_fermi_level_in_mid_gap_eV": 2.22, "growth_for_these_energies": {"favours_the_defect": "most", "chemical_potentials_from_elements_at_0_K_eV": {"Si": -1.57}, "in_equilibrium_with": ["elemental Se", "solid AgGaSe₂ from the Materials Project"]}, "opposite_growth": {"chemical_potentials_from_elements_at_0_K_eV": {"Si": 0.0}, "in_equilibrium_with": ["elemental Si"], "adds_to_formation_energy_eV": 1.57}, "unpaired_electrons": {"+2": 0, "+1": 1, "0": 0, "-1": 1, "-2": null, "-3": 1, "-4": 0}, "capture_of_a_carrier": {"charge_before": 0, "captures": "electron", "zero_phonon_line_eV": 1.43, "relaxation_energy_eV": 1.08, "mean_phonon_energy_meV": 16, "huang_rhys_factor": 69.3, "classical_barrier_to_nonradiative_capture_eV": 0.03, "emission_peak_if_radiative_eV": null, "emission_width_at_300_K_eV": null}}, "structure": {"cell": {"a": 5.749, "c": 10.253}, "sites": [["Ag", "2a", 0, 0, 0], ["Ga", "2c", 0, 0.5, 0.25], ["Si", "2b", 0, 0, 0.5], ["Se", "8g", 0.2146, 0.2336, 0.6346]], "relaxed_in": "r²SCAN+rVV10", "starting_structure": "a guess, made by putting other elements into a structure that a learned potential had relaxed, and scaling its cell"}, "ground_state": {"method": "r²SCAN+rVV10", "program": "our DFT code", "energy_above_hull_meV_per_atom": 0, "magnetic_order": "none"}, "notes_on_the_results": {"notes": ["Aligned by the mean electrostatic potential, HSE06's valence-band top lies 0.38 eV below r²SCAN+rVV10's, and its conduction-band bottom 0.24 eV above r²SCAN+rVV10's, whose gap is 2.02 eV with the supercell's settings. Unless it is said below, a deep level stays put while those edges move, so its depth changes by that edge's shift.", "At a charge of −4, its 4 nearest Se (at first 2.29 Å away) move about 0.15 Å inwards. At a charge of −3, with one unpaired electron and 58% of the atoms' spin on two Se, its 4 nearest Se (at first 2.29 Å away) move by 0.1 to 0.3 Å inwards. At a charge of −2, with two unpaired electrons and 75% of the atoms' spin on four Se, its 4 nearest Se (at first 2.29 Å away) move by 0.1 to 0.4 Å inwards. At a charge of −1, with one unpaired electron and 72% of the atoms' spin on two Se, its 4 nearest Se (at first 2.29 Å away) move by up to 0.1 Å outwards and 0.5 Å inwards, and two Se have formed a bond of 2.44 Å. At a charge of 0, its 4 nearest Se (at first 2.29 Å away) move by 0.1 to 0.4 Å inwards, and 4 atoms have between them formed 2 Se–Se bonds of 2.44 Å.", "At a charge of 0 the defect can capture an electron from the conduction-band bottom, which frees 1.43 eV. The atoms then move, by 10.6 amu^½ Å in mass-weighted distance, and give 1.08 eV to phonons, so the emission peaks at 0.35 eV. Of that relaxation, 0.04 eV is the correction for the cell's size, mostly for the ions' polarisation beyond it. The motion and its forces are only those within the cell. By the forces that set off that motion, the phonons' mean energy is 16 meV, and so the Huang–Rhys factor is 69. That makes the band 0.31 eV wide at half its height in the cold, and 0.57 eV at 300 K. The two states' parabolas cross 0.03 eV up, which is the classical barrier to capture without light. Any error in HSE06's gap passes into these energies. Stiff modes rule the phonons' mean energy, so the Huang–Rhys factor is a lower bound. By these energies so much of what the capture frees goes to phonons that it would hardly give light, so its peak and width are only for information. In our tests in GaN, this method's emission peaks were 0.15 to 0.9 eV too low.", "At a charge of −2 or above, the vacancy's holes can bond the anions around it in many ways. So further starting structures brought those anions together, or moved one towards the empty site. The most promising new structures, if any, were also relaxed in r²SCAN+rVV10, and count where it finds them clearly lower. A still lower one isn't ruled out. The spin isn't settled, since with no unpaired electrons the charge of −2 lies only about 0.09 eV higher than with two. That near the conduction-band bottom, and at so high a charge, (−3/−4) may not lie in the gap at all, given the error of the correction for the cell's size.", "With the Fermi level at the conduction-band bottom, Ga on Si's site and a distant vacancy of Ga together cost 2.7 eV less, so there this vacancy may turn into such a pair.", "With the Fermi level at the valence-band top, the formation energy is 2.46 eV at a charge of +4. By these runs that charge is never stable, and in a larger cell the defect may not keep it.", "With the Fermi level less than 0.27 eV below the conduction-band bottom its energy is below zero, so it would form until it had pushed the Fermi level back.", "At a charge of +3, where it isn't stable, the last carriers may be the band's own, which only so small a cell holds near the defect. The size correction reaches 3.6 eV, so the energy at a charge of −3 and −4 is less sure. The level (−3/−4) lies inside r²SCAN's own conduction band, and would leave the gap if it moved with that edge to HSE06's. The charge +1 is stable by only 0.01 eV, which is within this method's error, so it may not be stable at all. Its structure at a charge of +2 and +1 isn't described here, and may differ by bonds that are broken or made. Each charge's spin was chosen at a k-point that splits degenerate levels, and in PBEsol unless another came close there, so a higher one may be the true one. HSE06 often makes so wide a gap too narrow, by a few tenths of an eV or, in the widest, by over 2 eV, so levels may lie further from one edge or both than is given, and one just inside the true gap may be missed. The edges' error also passes into the formation energies of charged states, and of those with a shallow or localised carrier."], "on_the_method": {"known_error": "This sort of defect wasn't checked systematically, but donors' levels deeper than 0.1 eV were 0.4 eV from measured ones on average, and anion vacancies' 0.6 eV; formation energies were 0.5 eV off for Schottky and Frenkel pairs, nearly all in halides, and a like calculation of neutral oxygen vacancies was 0.8 eV off."}}, "run_times": {"this_property": ["Our DFT code, r²SCAN single point, 2 runs (7 atoms): 9 s (4×4×4 k-mesh) and 13 s (245 k-points) on 4 vCPUs (AMD EPYC).", "Our DFT code, r²SCAN single point with band energies, 2 runs (7 atoms, 4×4×4 k-mesh): 8 s (bands at 13 k-points) and 14 s (bands at 63 k-points) on 4 vCPUs (AMD EPYC).", "Our DFT code, HSE06 single point with band energies (7 atoms, 4×4×4 k-mesh, bands at 3 k-points): 2.2 min on 16 vCPUs (Intel Xeon).", "Our DFT code, r²SCAN single point with band energies (7 atoms, 5×5×5 k-mesh, bands at 4 k-points): 14 s on 4 vCPUs (Intel Xeon).", "Our DFT code, r²SCAN DFPT Γ-point phonons, permittivity and Born charges with their ground state (7 atoms, 5×5×5 k-mesh, further k-points of its own for the field's response): 51 s on 16 vCPUs (Intel Xeon).", "pydefect, finite-size charge corrections, 69 runs: 2 to 4 s each on 4 vCPUs (AMD EPYC), summing to 2.8 min.", "Its runs, timed or not, include those on the perfect crystal, and any on an element, but not those behind its hull of competing phases."]}}